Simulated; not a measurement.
{"formula": "YPd2ZnGa2", "space_group": "P-3m1", "property": "plasma frequency and Fermi velocity", "method": {"name": "r²SCAN", "program": "The DFT code and BoltzTraP2 26.3.1", "known_error": "In our tests on 28 metals, its plasma frequencies missed the measured ones by 13% in the median and were mostly too high, most of all in the magnets Fe and FeSn, at 1.7 and 2.6 times the measured."}, "notes": ["BoltzTraP2 interpolated the bands from 231 irreducible k-points. The sums over the Fermi surface are at 300 K, without spin–orbit coupling. The plasma frequency is Drude's, unscreened. All electrons are taken to have one mean free path λ, which isn't calculated. Correlations that make electrons heavier are left out."], "values": {"plasma_frequency_eV": 5.45, "rms_fermi_velocity_1e5_m_per_s": 7.27, "resistivity_times_mean_free_path_1e-16_ohm_m2": 12.6, "lowest_plasma_frequency_eV": 4.27, "highest_plasma_frequency_eV": 5.96, "resistivity_times_mean_free_path_along_best_axis_1e-16_ohm_m2": 10.9, "resistivity_times_mean_free_path_along_worst_axis_1e-16_ohm_m2": 18.7}, "structure": {"cell": {"a": 4.264, "c": 6.698}, "sites": [["Y", "1a", 0, 0, 0], ["Pd", "2d", "1/3", "2/3", 0.3446], ["Zn", "1b", 0, 0, 0.5], ["Ga", "2d", "1/3", "2/3", 0.7352]], "relaxed_in": "r²SCAN", "starting_structure": "a calculated one from the Alexandria database"}, "ground_state": {"method": "r²SCAN", "program": "dft", "energy_above_hull_meV_per_atom": 57, "magnetic_order": "none"}, "notes_on_the_results": {"notes": ["The plasma frequency is 5.96 eV in the ab plane and 4.27 along c, with a root mean square of 5.45. On their own k-mesh, these sums have 0.38 states per eV and atom at the Fermi level.", "The resistivity times λ is 10.9 × 10⁻¹⁶ Ω m² in the ab plane and 18.7 along c, with a harmonic mean of 12.6."]}, "run_times": {"this_property": ["r²SCAN single point with band energies, 2 runs (6 atoms, 450 k-points): 16 s (bands at 94 k-points) and 22 s (bands at 231 k-points) on 4 vCPUs (AMD EPYC).", "r²SCAN single point with band energies (6 atoms, 450 k-points, bands at 320 k-points): 10 s on 16 vCPUs (AMD EPYC).", "BoltzTraP2, band interpolation and Boltzmann transport, 2 runs (6 atoms, 5 bands): 8 s (94 irreducible k-points) and 11 s (231 irreducible k-points) on 4 vCPUs (AMD EPYC).", "Together these used 6.5 vCPU-minutes."]}}